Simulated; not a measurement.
{"formula": "Ca2SnVO6", "space_group": "P2_1/c", "property": "dielectric response", "method": {"name": "r²SCAN+U (U = 1 eV on V) finite displacements for the vibrations and the Born charges, by forces and Berry phases, and HSE06 perturbation theory for the electronic permittivity, at 0 K, in its magnetic order", "program": "dft", "known_error": "In our tests of this method on magnetic insulators in which HSE06 gave a value, most of them with a U, the electronic permittivity was typically 5% from the measured one (12 crystals, whose mean errors reached 10%), and the static one typically 7% (15, many measured at room temperature, whose mean errors reached 21%)."}, "notes": ["Perturbation theory here doesn't take r²SCAN with spin, so the electronic permittivity is HSE06's, on the same structure.", "The indices and the reflectance, at normal incidence, hold well below the gap and above the vibrations, and the polarisability is by Clausius and Mossotti's relation. A single permittivity is a mean over directions, and the single index and the reflectance follow from the mean electronic permittivity. The principal indices are listed lowest first, and the birefringence is their spread.", "Tensors have x along a and y in the plane of a and b, and a Born tensor is that of the atom at its site's listed position, with a row for each direction of the field. An element's sites are numbered in the structure's order.", "The listed frequencies are harmonic, at Γ and transverse, with each degenerate set given once. Stability away from Γ wasn't calculated.", "The values leave out spin–orbit coupling.", "The remaining notes are on the crystal's structure and ground state.", "r²SCAN+U can choose the wrong magnetic order, or give one to a crystal that really has none.", "A U can give moments to a compound with one d electron that really has none, as it does the metal SrVO₃, and VO₂, whose ions really pair."], "caution": "Some of these results are doubtful; see the notes after them.", "structure": {"cell": {"a": 5.383, "b": 5.553, "c": 9.403, "beta": 124.38}, "sites": [["Ca", "4e", 0.262, 0.0508, 0.7504], ["Sn", "2a", 0, 0, 0], ["V", "2d", 0.5, 0, 0.5], ["O", "4e", 0.1638, 0.0303, 0.255], ["O", "4e", 0.2622, 0.6936, 0.0438], ["O", "4e", 0.3528, 0.2092, 0.0506]], "relaxed_in": "r²SCAN+U (U = 1 eV on V)", "starting_structure": "a calculated one from the Alexandria database"}, "values": {"static_permittivity": 24.4, "electronic_permittivity": 4.46, "ionic_permittivity": 20.0, "refractive_index": 2.11, "principal_refractive_indices": [2.082, 2.123, 2.133], "birefringence": 0.051, "reflectance_below_the_gap": 0.128, "electronic_polarisability_Å3_per_formula_unit": 14.8, "static_permittivity_tensor": [[27.0, 0, -1.8], [0, 24.3, 0], [-1.8, 0, 22.0]], "electronic_permittivity_tensor": [[4.54, 0, -0.04], [0, 4.51, 0], [-0.04, 0, 4.34]], "born_charges_e": [{"site": "Ca", "mean": 2.42, "tensor": [[2.51, -0.23, -0.08], [-0.05, 2.4, 0.03], [0.02, 0.08, 2.36]]}, {"site": "Sn", "mean": 4.96, "tensor": [[4.97, -0.75, 0.64], [0.07, 5.12, 0.02], [-0.51, 0.26, 4.78]]}, {"site": "V", "mean": 5.54, "tensor": [[5.9, 0.24, -0.71], [0.86, 5.66, -0.21], [0.32, -0.22, 5.06]]}, {"site": "O1", "mean": -2.47, "tensor": [[-1.99, -0.06, -0.33], [-0.2, -1.73, 0.16], [-0.35, 0.11, -3.69]]}, {"site": "O2", "mean": -2.73, "tensor": [[-3.41, 1.25, 0.23], [1.35, -2.95, -0.17], [0.18, -0.08, -1.81]]}, {"site": "O3", "mean": -2.48, "tensor": [[-2.55, -0.85, 0.21], [-0.92, -3.11, 0.32], [0.24, 0.21, -1.77]]}], "infrared_active_frequencies_cm-1": [119, 126, 145, 158, 171, 175, 180, 212, 213, 223, 239, 247, 266, 277, 292, 298, 311, 329, 338, 350, 373, 377, 379, 403, 448, 453, 512, 548, 548, 571, 591, 592, 601], "permittivity_that_each_adds": [0.15, 0.94, 0.71, 0.45, 0.29, 2.86, 0.32, 0.08, 0.94, 0.29, 2.79, 0.59, 1.32, 1.55, 0.85, 0.07, 0.8, 0.22, 0.66, 0.49, 0.86, 0.1, 1.15, 0.15, 0.04, 0.04, 0.12, 0.04, 0.18, 0.03, 0.43, 0.17, 0.3], "other_optical_frequencies_cm-1": [164, 176, 186, 199, 201, 217, 233, 248, 262, 285, 312, 344, 353, 355, 431, 444, 450, 477, 492, 496, 532, 695, 741, 759], "highest_polar_longitudinal_frequency_cm-1": 771}, "ground_state": {"method": "r²SCAN+U", "program": "dft", "energy_above_hull_meV_per_atom": 28, "magnetic_order": "ferromagnetic"}, "notes_on_the_results": {"notes": ["Of the 20.0 that the ions add to the mean permittivity, 2.86 comes from the vibration at 175 cm⁻¹ (kinetic energy 46% Ca and 43% O) and 2.79 from that at 239 cm⁻¹ (53% O and 28% Sn). The lowest vibration that adds 0.1 or more is at 119 cm⁻¹ (44% Sn, 26% Ca and 25% O), and adds 0.15. The polar vibrations' mean frequency, weighted by what each adds and taken over inverse squares, is 220 cm⁻¹.", "The lowest optical vibration's kinetic energy is 44% Sn, 26% Ca and 25% O, and the highest one's 100% O.", "Where the gap without exact exchange is narrow or closed, as it is here, HSE06's electronic permittivity can be far off.", "The structure's symmetry forbids piezoelectricity.", "For comparison, the crystal was relaxed again and calculated wholly in PBEsol, with a U of 2.4 eV on V. Its volume there is 0.6% smaller. Its gap on the k-mesh is then 1.12 eV. That gives a mean electronic permittivity of 5.42 and a static one of 26.0, with the lowest vibration at 114 cm⁻¹. That relaxation, and any run in PBEsol with phonons or Berry phases, count in this record's times, but not in its values."]}, "run_times": {"this_property": ["r²SCAN+U finite-difference Γ-point phonons with their ground state (20 atoms, 96 k-points, spin-polarised): 19 min on 16 vCPUs (Intel Xeon).", "r²SCAN+U single point with Berry-phase polarisation, 31 runs (20 atoms, 245 k-points, spin-polarised): 31 s to 3.3 min each on 16 vCPUs, summing to 61 min.", "HSE06 single point (20 atoms, 36 k-points, spin-polarised): 5.4 min on 16 vCPUs (Intel Xeon).", "HSE06 DFPT permittivity and Born charges with their ground state (20 atoms, 36 k-points, further k-points of its own for the field's response, spin-polarised): 16 min on 32 vCPUs (Intel Xeon).", "PBEsol+U single point, 4 runs (20 atoms, spin-polarised): from 9 s (24 k-points, light settings) to 18 s (36 k-points) on 4 vCPUs (AMD EPYC), summing to 53 s.", "PBEsol+U single point (20 atoms, 168 k-points, spin-polarised): 16 s on 16 vCPUs (AMD EPYC).", "PBEsol+U search for the lowest filling of the orbitals, 2 runs (20 atoms, 12 k-points, spin-polarised, light settings): 10 to 94 s each on 4 vCPUs (AMD EPYC).", "PBEsol+U relaxation (20 atoms, 36 k-points, spin-polarised, 7 steps): 20 s on 16 vCPUs (AMD EPYC).", "PBEsol+U single point with band energies, 3 runs (20 atoms, 168 k-points, spin-polarised): from 17 s (bands at 25 k-points) to 22 s (bands at 99 k-points) on 16 vCPUs (AMD EPYC), summing to 59 s.", "PBEsol+U DFPT Γ-point phonons, permittivity and Born charges with their ground state (20 atoms, 96 k-points, further k-points of its own for the field's response, spin-polarised): 2.1 min on 16 vCPUs (AMD EPYC).", "Together these used 32 vCPU-hours."]}}